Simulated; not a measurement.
{"formula": "Ag3F8", "space_group": "P2_1/c", "property": "refractive index and optical absorption", "method": {"name": "r²SCAN by independent particles, moved to HSE06's gap, without excitons, local fields, phonons or spin–orbit coupling", "program": "dft", "known_error": "We have no test on magnets, and in our tests on 54 other crystals with direct gaps over 1.2 eV, it missed the refractive index measured below the gap by 3% on average."}, "notes": ["The onsets share the error of HSE06's gap. We have no test on such magnets, and in our tests on 44 magnetic insulators of 3d metals HSE06 missed the measured gap by 0.7 eV on average.", "The remaining notes are on the crystal's structure and ground state.", "r²SCAN can choose the wrong magnetic order, or give one to a crystal that really has none."], "caution": "Some of these results are doubtful; see the notes after them.", "structure": {"cell": {"a": 4.952, "b": 11.155, "c": 6.961, "beta": 128.99}, "sites": [["Ag", "2a", 0, 0, 0], ["Ag", "4e", 0.2506, 0.1855, 0.5218], ["F", "4e", 0.0522, 0.7183, 0.7695], ["F", "4e", 0.0894, 0.0347, 0.3373], ["F", "4e", 0.4173, 0.1679, 0.208], ["F", "4e", 0.4621, 0.5928, 0.6711]], "relaxed_in": "r²SCAN", "starting_structure": "a measured one from the Crystallography Open Database"}, "values": {"refractive_index_at_long_wavelengths": 2.02, "electronic_permittivity": 4.09, "refractive_index_at_589_nm": 2.23, "refractive_index_at_589_nm_by_polarisation": {"at 6° from a": 1.77, "along b": 2.38, "nearly perpendicular to the ab plane": 2.47}, "birefringence_at_long_wavelengths": 0.538, "birefringence_at_589_nm": 0.707, "abbe_number": null, "onset_of_direct_absorption_at_1_per_μm_eV": 2.5, "onset_above_band_gap_eV": 0.02, "onset_of_direct_absorption_at_10_per_μm_eV": 2.62, "direct_absorption_at_589_nm_per_μm": 0, "efficiency_of_an_ideal_solar_cell_0.5_μm_thick_by_direct_absorption_percent": 12.1}, "ground_state": {"method": "r²SCAN", "program": "dft", "energy_above_hull_meV_per_atom": 0, "magnetic_order": "antiferromagnetic", "kind_of_order_is_decided_in_this_method": false}, "notes_on_the_results": {"notes": ["Every transition is moved up by 1.64 eV, which makes the least direct gap 2.49 eV, as in HSE06. That is also its band gap, to within 0.02 eV.", "The transition across r²SCAN's least direct gap is forbidden or nearly so: its Kane energy 2|p|²/m is under 0.01 eV. The first transition at that point whose mean Kane energy is 1 eV or more lies 2.99 eV higher.", "The polarisations' onsets lie close together: their spread, from where one reaches 1 per μm to where all do, is 0.04 eV.", "Up to 9 eV, the mean ε₂, smoothed, has 5 peaks, of which the lowest in energy and the most prominent are 1.5 at 2.7 eV, 5.4 at 3.2 eV, 4.0 at 4.5 eV and 4.5 at 6.3 eV.", "The mean index rises by 0.4758 from 656 to 486 nm, for an Abbe number of 2.6, which doesn't count, since the crystal absorbs at or near those wavelengths.", "Sunlight (AM1.5G) offers 6.4 mA/cm² above the band gap of 2.49 eV, of which a film 500 nm thick on a mirror, with no reflection at its front, absorbs 6.0. With only the radiative loss of a perfect absorber with that gap, a film's efficiency would be 12.1%. That is as uncertain as the absorption near the edge.", "The shift exceeds the gap that it corrects, so the strength of the absorption near the edge is uncertain. Where that absorption is strong, the index is uncertain too, even at long wavelengths. In a magnet one shift for all transitions is crude, and those within an ion's own shell, which colour many such crystals, are missing.", "The remaining notes are on the crystal's structure and ground state.", "The magnetic order is undecided, since the lowest states are too close to rank with confidence.", "The gap depends on the order: in r²SCAN and on the same k-points, another state, with a net moment of 1.0 μB per formula unit, has a gap that is 0.11 eV narrower.", "Without a U, the gap in r²SCAN of a compound with moments on an open d shell can be several times too narrow."]}, "run_times": {"this_property": ["HSE06 single point with band energies (44 atoms, 12 k-points, bands at 3 k-points, spin-polarised): 2.2 min on 32 vCPUs (AMD EPYC).", "r²SCAN single point with independent-particle optics, 2 runs (44 atoms, 72 k-points, spin-polarised): 1.9 min (1 k-point for the optics, 56 empty bands) and 2.0 h (129 empty bands) on 16 vCPUs.", "Together these used 33 vCPU-hours."]}}